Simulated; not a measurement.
{"formula": "La3ScSb2", "space_group": "Immm", "property": "Bader charges", "method": {"name": "r²SCAN+rVV10, with Bader's analysis of the density", "program": "our DFT code", "known_error": "In our tests on over 100 crystals, our DFT code's and VASP's mean charges of an element differed by 0.01 e in the median, and by about 0.3 e at most, in perchlorates, where our DFT code's match a calculation with all the electrons."}, "notes": ["Sites are numbered by element in the order of the structure's list, and are given only where an element's atoms differ by 0.05 e or more.", "A Bader charge is not an oxidation state: in a salt it's usually smaller, and in an alloy it also counts how the atoms share the space.", "Our own script averages the atoms' charges, and gives any maximum of the density on a bond between two like atoms of a non-metal or metalloid to those atoms.", "Electrons between the atoms, as in an electride, count as an atom's unless the density has a maximum there.", "The values leave out spin–orbit coupling.", "The remaining notes are on the crystal's structure and ground state.", "r²SCAN+rVV10 can give a metal moments that are too large, or that the real one lacks, and can choose the wrong order."], "values": {"mean_charges_e": {"La": 1.01, "Sc": 0.86, "Sb": -1.95}, "charges_of_unlike_sites_e": {"La1": 0.56, "La2": 1.24}, "mean_basin_volumes_Å3": {"La": 27.9, "Sc": 18.1, "Sb": 41.6}}, "structure": {"cell": {"a": 4.424, "b": 4.783, "c": 17.477}, "sites": [["La", "2a", 0, 0, 0], ["La", "4j", 0.5, 0, 0.1775], ["Sc", "2c", 0.5, 0.5, 0], ["Sb", "4j", 0.5, 0, 0.3694]], "relaxed_in": "r²SCAN+rVV10", "starting_structure": "a calculated one from the Alexandria database"}, "ground_state": {"method": "r²SCAN+rVV10", "program": "our DFT code", "energy_above_hull_meV_per_atom": 53, "magnetic_order": "ferromagnetic"}, "run_times": {"this_property": ["Our DFT code, r²SCAN+rVV10 single point with Bader charges (6 atoms, 512 k-points, spin-polarised): 49 s on 16 vCPUs (AMD EPYC)."]}}